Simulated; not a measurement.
{"formula": "Mg2Rh3O8", "space_group": "C2/m", "property": "lattice thermal conductivity", "of": {"temperature_K": 300}, "method": {"name": "the phonons' Boltzmann equation with three-phonon, four-phonon and isotope scattering but none by electrons or spins, and wave-like tunnelling between branches, on forces from r²SCAN", "program": "The DFT code, phono3py 4.13 and FourPhonon 1.3, with our own scripts for the force constants", "known_error": "In our test on six metals, against the lattice's part in published calculations that have the electrons' scattering, three came within 15% and three were about 2 to 4 times too high, and four carbides and nitrides that we checked for their high values were 4 to 9 times too high."}, "notes": ["The conductivity is a mean over directions, for the perfect lattice as it is at 0 K, whether or not that survives to this temperature.", "The force constants were fitted to the forces in 54 randomly displaced supercells, without the long-range forces of Born charges, which need a gap.", "The forces are those of the antiferromagnetic state that was calculated, at 0 K. Heat that the spins carry is left out, and so is their scattering of phonons. That scattering would lower the lattice's part, above all where the spins are disordered.", "In r²SCAN the crystal has no gap, or one of under 0.1 eV. Heat that electrons carry, which is most of a good metal's, is left out, and so is their scattering of phonons. In our test, InAs, InSb and black phosphorus, whose calculated gaps are under 0.1 eV, came within 13% of their measured conductivities. Cu, TiC and θ-TaN came within 15% of the lattice's part in published calculations that have that scattering, but W was 4 times as high. Al was about 2 to 3.5 times as high as published even without it. TiN, HfN, TaC and NbC, which were checked for their high values, were 4 to 9 times as high as published lattice parts.", "The strongest bonds set the cubic forces' share, which says little of a loosely held atom.", "The carriers' medians are weighted by the heat that each mode carries, and that of the free path needn't be the product of the other two. These medians follow whichever modes still carry the heat, so more scattering can raise them.", "The carriers' speed along a direction is only its part that way, and the figures that name no direction are of the mean.", "Branches are counted from the lowest at each wavevector.", "The phonons' mesh has 630 wavevectors, and a listed mode's share of the heat is that of all its equivalent wavevectors together. The modes nearest Γ also stand for the longer waves that the mesh misses, so their shares, and those of the lowest frequencies, depend on the mesh.", "Tunnelling between branches is in the conductivity, and is left out of the shares of the heat and of the medians.", "The crystal is taken as perfectly ordered, and any mixing of its elements on one kind of site, as in a solid solution, would usually lower the conductivity, and greatly if their masses differ widely.", "An element's sites are numbered in the order in which the structure lists them.", "The heat capacity and the diffusivity too are the vibrations' alone.", "The supercells' electrons are smeared by 0.2 eV, which weakens any anomaly that comes from the Fermi surface.", "Wavevectors q are in the reciprocal axes of the conventional cell.", "The remaining notes are on the crystal's structure and ground state.", "Without a U, r²SCAN can turn an insulating oxide or halide with moments into a metal.", "r²SCAN can give a metal moments that are too large, or that the real one lacks, and can choose the wrong order."], "caution": "The crystal's structure or ground state is in some doubt; see the notes after the results.", "structure": {"cell": {"a": 9.676, "b": 5.94, "c": 5.183, "beta": 100.89}, "sites": [["Mg", "4i", 0.2902, 0, 0.9195], ["Rh", "2a", 0, 0, 0], ["Rh", "4h", 0, 0.2563, 0.5], ["O", "4i", 0.1016, 0, 0.3723], ["O", "4i", 0.3943, 0, 0.6202], ["O", "8j", 0.121, 0.2298, 0.8602]], "relaxed_in": "r²SCAN", "starting_structure": "a calculated one from the Alexandria database"}, "values": {"conductivity_W_per_m_K": 10, "conductivity_by_axis_W_per_m_K": {"a": 6.6, "b": 11, "c": 13}, "principal_conductivities_W_per_m_K": [6.5, 11, 14], "isotopically_pure_conductivity_W_per_m_K": 10, "conductivity_in_100_nm_grains_W_per_m_K": 7.1, "conductivity_by_axis_within_one_100_nm_grain_W_per_m_K": {"a": 3.6, "b": 8.5, "c": 9.1}, "frequency_below_which_heat_is_carried_in_100_nm_grains_cm-1": {"50%": 97, "90%": 208}, "percent_of_heat_by_the_lowest_three_branches_in_100_nm_grains": 70, "lattice_thermal_diffusivity_mm2_per_s": 3.8, "isochoric_heat_capacity_MJ_per_m3_K": 2.76, "heat_carriers": {"median_free_path_nm": 32, "median_speed_km_per_s": 3.1, "median_lifetime_ps": 9.5, "percent_of_heat_capacity_that_carries_half_the_heat": 1.8}, "heat_carriers_along_the_best_direction": {"median_speed_km_per_s": 2.7, "median_lifetime_ps": 9.4, "percent_of_heat_capacity_that_carries_half_the_heat": 1.1}, "heat_carriers_along_the_worst_direction": {"median_speed_km_per_s": 2.3, "median_lifetime_ps": 18, "percent_of_heat_capacity_that_carries_half_the_heat": 0.28}, "frequency_below_which_heat_is_carried_cm-1": {"50%": 80, "90%": 179}, "percent_of_heat_by_frequency_cm-1": {"0 to 50": 24, "50 to 100": 40, "100 to 150": 18, "150 to 200": 10, "200 to 250": 2, "250 to 300": 2, "over 300": 3}, "percent_of_heat_by_branch": {"1": 28, "2": 24, "3": 26, "4": 6, "5": 4, "6": 3, "7 to 39": 9}, "modes_that_carry_the_most_heat": [{"branch": 3, "at": "q = (1/5, 0, 0)", "equivalent_wavevectors": 2, "frequency_cm-1": 40, "speed_km_per_s": 5.8, "lifetime_ps": 88, "percent_of_heat": 4.4}, {"branch": 1, "at": "q = (0, 0, 1/9)", "equivalent_wavevectors": 2, "frequency_cm-1": 21, "speed_km_per_s": 3.3, "lifetime_ps": 99, "percent_of_heat": 1.7}, {"branch": 2, "at": "q = (1/5, 0, 0)", "equivalent_wavevectors": 2, "frequency_cm-1": 19, "speed_km_per_s": 2.7, "lifetime_ps": 160, "percent_of_heat": 1.6}, {"branch": 3, "at": "q = (0, 0, 1/9)", "equivalent_wavevectors": 2, "frequency_cm-1": 47, "speed_km_per_s": 6.4, "lifetime_ps": 24, "percent_of_heat": 1.5}, {"branch": 2, "at": "q = (1/5, 1/7, 0)", "equivalent_wavevectors": 4, "frequency_cm-1": 40, "speed_km_per_s": 3.9, "lifetime_ps": 31, "percent_of_heat": 1.3}, {"branch": 3, "at": "q = (1/5, 0, 1/9)", "equivalent_wavevectors": 2, "frequency_cm-1": 68, "speed_km_per_s": 5.7, "lifetime_ps": 31, "percent_of_heat": 1.2}, {"branch": 3, "at": "q = (0, 1/7, 0)", "equivalent_wavevectors": 2, "frequency_cm-1": 56, "speed_km_per_s": 6.7, "lifetime_ps": 15, "percent_of_heat": 1.2}, {"branch": 3, "at": "q = (1/5, 1/7, 0)", "equivalent_wavevectors": 4, "frequency_cm-1": 63, "speed_km_per_s": 6.0, "lifetime_ps": 12, "percent_of_heat": 1.2}], "heat_capacity_weighted_anharmonic_linewidth_percent_of_frequency": 1.2, "cubic_forces_at_classical_thermal_displacements_percent_of_harmonic": 17, "four_phonon_percent_of_heat_carrying_phonons_scattering": 3, "tunnelling_percent_of_conductivity": 2}, "ground_state": {"method": "r²SCAN", "program": "dft", "energy_above_hull_meV_per_atom": 106, "magnetic_order": "antiferromagnetic", "kind_of_order_is_decided_in_this_method": false}, "notes_on_the_results": {"notes": ["The direction of the lowest principal value lies 8° from a.", "The conductivity would be 3% higher without four-phonon scattering, and unchanged in the relaxation-time approximation.", "Our own correction for the longest sound waves, which phono3py's mesh samples poorly, gives 11% of the conductivity.", "The grains' walls are taken to scatter every phonon. The conductivity in grains includes 0.25 W/(m K) of tunnelling, which was calculated again with the walls' scattering added to the modes' widths. The values by axis within one grain include tunnelling.", "By the fitted force constants, the lowest optical mode at Γ is 175 cm⁻¹, with 83% of its kinetic energy on Rh (83% on Rh2) and 11% on O; and the lowest mode of the waves that double the cell, at the zone-boundary point q = (1, 0, 0), is 48 cm⁻¹, moving the atoms mostly along c, with 67% of its kinetic energy on Rh (44% on Rh2 and 23% on Rh1) and 25% on O (10% on O3). A mode can be low because its atoms are heavy, so these shares needn't show which atom is held most loosely.", "A separate calculation of its harmonic spectrum, by frozen waves, found no imaginary mode at its own wavevectors.", "The remaining notes are on the crystal's structure and ground state.", "Another structure of this formula, one built by analogy in space group P6_3mc, lies 36 meV per atom below the crystal.", "The magnetic order is undecided, since the lowest states are too close to rank with confidence.", "The ground state leaves out spin–orbit coupling, which is strong on Rh, and can change or remove the moments, and with them the order and any gap."]}, "run_times": {"this_property": ["Drawing of randomly displaced supercells: 2 s on 4 vCPUs (Intel Xeon).", "r²SCAN single point, 58 runs (spin-polarised): from 51 s (78 atoms, 24 k-points) to 12 min (130 atoms, 48 k-points) on 16 vCPUs, summing to 2.6 h.", "phono3py and FourPhonon, phonon Boltzmann transport with three-phonon scattering and randomly sampled four-phonon processes, after a fit of force constants to given forces (13 atoms, 630 three-phonon q-points): 6.0 min on 16 vCPUs (AMD EPYC).", "Together these used 43 vCPU-hours."]}}